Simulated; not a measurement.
{"formula": "NaBH4", "space_group": "P4_2/nmc", "property": "large polarons", "method": {"name": "r²SCAN, by Fröhlich's model and Feynman's solution of it, from the band masses, the Born charges and the vibrations at Γ", "program": "dft", "known_error": "In our tests on six simple semiconductors and halides, the electrons' coupling lay within 20% of the value that follows from measurements in five (listed by Devreese, arXiv:cond-mat/0004497) and was half of it in CuCl (whose measured phonon we took from memory), and holes, edges of d or f bands and compounds of Pb, Bi or Po weren't tested."}, "notes": ["Masses are in electron masses, at the polar phonons' energy from each band edge, and α is the Fröhlich coupling. The model leaves out short-range forces, which can trap a carrier whatever its α.", "Here k is in the reciprocal vectors of the cell that is given.", "The remaining notes are on the crystal's structure and ground state.", "The gap in r²SCAN is typically 20 to 30% too narrow, by our tests."], "caution": "Some of these results are doubtful; see the notes after them.", "values": {"electron_frohlich_coupling": 3.63, "electron_polaron_binding_meV": 151, "electron_polaron_mass_m_e": 1.3, "hole_frohlich_coupling": 6.8, "hole_polaron_binding_meV": null, "hole_polaron_mass_m_e": null, "mean_longitudinal_polar_phonon_meV": 39}, "structure": {"origin_choice": 2, "cell": {"a": 4.294, "c": 5.803}, "sites": [["Na", "2a", 0.75, 0.25, 0.75], ["B", "2b", 0.75, 0.25, 0.25], ["H", "8g", 0.25, 0.5175, 0.6295]], "relaxed_in": "r²SCAN", "starting_structure": "a calculated one from the Materials Project"}, "ground_state": {"method": "r²SCAN", "program": "dft", "energy_above_hull_meV_per_atom": 0, "magnetic_order": "none"}, "notes_on_the_results": {"notes": ["ε∞ is 2.47 and ε₀ is 6.74, and 1/ε∞ − 1/ε₀, as a mean over directions, is 0.254. The longitudinal polar modes that screen most lie between 27 and 38 meV.", "Electrons, at a point near k = (0, 0, 0.21): the conductivity mass is 0.54, and α uses ⟨√m⟩² = 0.56. Summed over the polar modes, α is 3.63, and with a mean phonon of 39 meV the length √(ħ/2mω) is 13.2 Å. The polaron is bound by 151 meV, and its mass is 1.3. Another valley at a point near k = (0.41, 0.41, 0), 0.13 eV further from the gap, is left out.", "Holes, at Γ: the conductivity mass is 2.1, and α uses ⟨√m⟩² = 2.0, over 2 bands. Summed over the polar modes, α is 6.80, and with a mean phonon of 39 meV the length √(ħ/2mω) is 7.0 Å. The polaron is bound by 308 meV, and its mass is 47. With the band's anisotropy, the coupling is taken to add to the polaron's mass as α = 7.56 would in a round band. The bands' mixing, which is left out, would make the polaron heavier. By direction and band, the masses run from about 0.61 to 4.4 or more, so one mass stands for them only roughly. The polaron's binding and mass count as no value, since so strongly coupled a carrier may well trap itself and hop, which a large polaron's model doesn't describe.", "The remaining notes are on the crystal's structure and ground state.", "The crystal's relaxation began in space group P-42_1c with 12 atoms in the primitive cell, and ended within 0.03 Å of the higher symmetry of space group P4_2/nmc."]}, "run_times": {"this_property": ["r²SCAN DFPT Γ-point phonons, permittivity and Born charges with their ground state (12 atoms, 96 k-points, further k-points of its own for the field's response): 15 s on 16 vCPUs (AMD EPYC).", "r²SCAN single point with band energies, 5 runs (12 atoms, 96 k-points): from 7 s (bands at 3 k-points) to 13 s (bands at 49 k-points) on 4 vCPUs (Intel Xeon), summing to 48 s.", "Together these used 7.2 vCPU-minutes."]}}